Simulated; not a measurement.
{"step": "CH3N(C)CH2CH2N(CH2)CH3* → CH3N(C)CH2CH2N(CH)CH3* + H*", "face": "CoAl(110)", "about": "Part of a network of reactions for the thermal atomic layer deposition of CoAl on itself. The slab was cut from the crystal at rev-vdW-DF2's lattice (a = 2.839 Å), and is 6.2 Å thick, with its lowest 50% of atoms held and Al and Co outermost. It's the face that NiAl and RhAl have lowest in rev-vdW-DF2, and its surface energy is 5% above that of CoAl's own lowest, (210), at the middle of the film's range of chemical potentials. In rev-vdW-DF2's tests of this slab with Cl, CO and an adatom, a finer k-mesh than the energies' moved an energy of adsorption by up to 0.02 eV (0.8%), a wider cell (where the site was the same) by 0.006 eV (0.3%), and more held layers by 0.04 eV (1.9%), where the percentages are of those energies' mean size. The clean slab has no moment in rev-vdW-DF2, but r²SCAN+rVV10 has a magnetic state that is 41 meV an atom lower, which isn't used.", "method": "Plane-wave PAW DFT in our DFT code. rev-vdW-DF2 made the structures and vibrations, from starts that learned potentials proposed, and r²SCAN+rVV10, optB88-vdW and RPBE are single points on those structures. optB88-vdW is close kin to rev-vdW-DF2, so their agreement shows little, and RPBE has no dispersion, so it binds large fragments too weakly. A star marks what is adsorbed. Each fragment is alone in its cell on a clean face, where a film that grows is crowded and rough. Energies are electronic, with no zero-point energy unless they say so. The slab is Al32Co32, with its lowest 32 atoms held, in a cell of 0.91 nm² by 22.5 Å, with a dipole correction. Its k-mesh is 2×2 shifted for structures and 3×3 shifted for energies, which are extrapolated from a Gaussian smearing of 0.2 eV. Each energy had a search for lower electronic states. rev-vdW-DF2's also tested for a magnet, and the other methods have spin only where it found one. Wavenumbers are with the slab held still, so by the reduced mass the stretch of a bond to one of its atoms is too low, by up to about half where that atom is much the lighter. Reactants and products are each at their lowest found, and apart, from runs that aren't among those timed here. Atoms count as bonded within 1.22 times the sum of their covalent radii plus 0.1 Å, and hollows of different stacking aren't told apart.", "search": "The learned potential PET-MAD began 18 scans and 40 guesses with the bonds half made, and refined the lowest, which it also tried at 24 other places. Another learned potential climbed from 32 copies of the lowest tops. DFT tried 2 of the lowest paths, and a lower one may exist. Moves between sites and conformers are taken to be faster than the step. One calculator jumped between all these structures, which is the likely cause of any warning on its trajectory's energy.", "known_errors": ["Against 15 barriers of small molecules on Ru, Rh, Ir and NiAl, derived from measurements (three are those of functionals that match molecular beams, one of them RPBE), the mean absolute error was 0.41 eV (46% of the mean size) in rev-vdW-DF2, 0.50 (55%) in r²SCAN+rVV10, 0.35 (39%) in optB88-vdW and 0.16 (18%) in RPBE. On average rev-vdW-DF2 put the 7 from the gas 0.56 eV (77%) too low, the 5 splittings on the surface 0.29 eV (31%) too low and the 3 recombinations 0.28 eV (22%) too high. In rev-vdW-DF2, 29 differences between them of over 0.2 eV (0.87 on average) were 58% off, and 86% had the right sign. So rev-vdW-DF2 missed our pass mark (0.2 eV and 25%, with differences under 50% off and 85% right in sign). RPBE met it. Trends between faces are barely tested. No measured case had a halogen, a precursor or a large ligand, or was on Mo or a silicide.", "A random 162 steps were searched again on PET-MAD alone, about three times as hard and from another seed. In rev-vdW-DF2 its top was over 0.1 eV lower (about 14% of a typical barrier) in 24, and that much higher in 11. Only 10 of the lower ones were converged saddles that lead to the products, and those were at most 0.5 eV lower.", "As a test of the program alone, VASP made r²SCAN+rVV10 single points on the same structures for 1099 steps of smaller fragments without spin. Its barriers differed from our DFT code's by a mean 0.004 eV (0.6% of their mean size), and by at most 0.03."], "outcome": "The top is a saddle that was converged on DFT's forces, with a negative curvature along its mode. DFT relaxations from its two sides gave the structures before and after it. Those could stop at 0.05 eV/Å, so either may be a shelf and no true minimum.", "top_above_the_reactants_eV": {"rev-vdW-DF2": 0.23, "r²SCAN+rVV10": 0.24, "optB88-vdW": 0.26, "RPBE": 0.27, "range": "0.04 eV, 16% of their mean size (0.03 eV without RPBE)"}, "reaction_energy_eV": {"rev-vdW-DF2": -0.37, "r²SCAN+rVV10": -0.35, "optB88-vdW": -0.35, "RPBE": -0.35, "range": "0.02 eV, 6% of their mean size (0.02 eV without RPBE)", "signs": "agree"}, "rates": {"about": "By transition-state theory, at kT/h over the highest in free energy of the top and the two sides, with no tunnelling, diffusion or count of equivalent paths. Where two fragments meet, a constant is per site, and is to be multiplied by both coverages. The adsorbate's atoms vibrate harmonically on a rigid slab, with imaginary modes and those under 50 cm⁻¹ raised to that, which understates the entropy of what is loosely bound.", "°C": [200, 300, 400], "forward": {"rev-vdW-DF2_zero_point_change_to_the_top_eV": -0.11, "rev-vdW-DF2_prefactor_over_the_top_at_300_°C_per_s": "9.7e+12", "log10_rate_constant_per_s": {"rev-vdW-DF2": [11.7, 12.0, 12.2], "r²SCAN+rVV10": [11.5, 11.8, 12.1], "optB88-vdW": [11.3, 11.7, 11.9], "RPBE": [11.3, 11.6, 11.9], "range": [0.4, 0.4, 0.3], "range_without_RPBE": [0.4, 0.3, 0.3]}}, "backward": {"rev-vdW-DF2_zero_point_change_to_the_top_eV": 0.02, "rev-vdW-DF2_prefactor_over_the_top_at_300_°C_per_s": "6.0e+12", "log10_rate_constant_per_s": {"rev-vdW-DF2": [6.1, 7.3, 8.2], "r²SCAN+rVV10": [6.2, 7.4, 8.2], "optB88-vdW": [6.0, 7.2, 8.1], "RPBE": [6.0, 7.2, 8.0], "range": [0.2, 0.2, 0.2], "range_without_RPBE": [0.2, 0.2, 0.1]}}}, "in_rev-vdW-DF2": {"apart": {"CH3N(C)CH2CH2N(CH2)CH3*": "C to 2 Al and 2 Co; N to 1 Al; C to 1 Al and 2 Co; H to 1 Co", "CH3N(C)CH2CH2N(CH)CH3*": "C to 2 Al and 2 Co; N to 1 Al; C to 1 Al and 2 Co", "H*": "H to 2 Co"}, "along_the_path": {"before": {"eV_against_the_top_on_the_structures_mesh": -0.23, "parting_C14–H16_Å": 1.18, "bonded": "C to 2 Al and 2 Co; N to 1 Al; C to 1 Al and 2 Co; H to 1 Co"}, "top": {"eV_against_the_top_on_the_structures_mesh": 0.0, "parting_C14–H16_Å": 1.64, "bonded": "C to 2 Al and 2 Co; N to 1 Al; C to 1 Al and 2 Co; H to 1 Co"}, "after": {"eV_against_the_top_on_the_structures_mesh": -0.5, "parting_C14–H16_Å": 2.92, "bonded": "C to 2 Al and 2 Co; N to 1 Al; C to 1 Al and 2 Co; H to 1 Al and 2 Co"}}, "at_the_top": {"bonds_to_the_slab_Å": {"C1–Co(s)": [1.85, 1.85], "C1–Al(s)": [2.39, 2.53], "N13–Al(s)": [2.07], "C14–Co(s)": [1.98, 2.02], "C14–Al(s)": [2.38], "H16–Co(s)": [1.51]}, "own_bonds_Å": {"C1–N2": 1.34, "N2–C3": 1.46, "N2–C7": 1.47, "C7–C10": 1.55, "C10–N13": 1.49, "N13–C14": 1.52, "N13–C17": 1.48}, "bader_charge_e": -1.3, "bader_charges_e": {"C1": -0.21, "N2": -1.11, "C3": 0.32, "C7": 0.33, "C10": 0.28, "N13": -1.09, "C14": -0.2, "C17": 0.29}, "work_function_eV": {"clean": 5.0, "with_it": 3.34}, "d_band_centre_of_the_bonded_atoms_when_clean_eV": -0.72, "largest_move_of_a_slab_atom_Å": 0.22, "wavenumbers_cm-1": "756i 75 107 124 137 161 197 229 256 259 272 286 340 404 441 469 482 498 542 593 643 755 821 856 896 922 989 1011 1045 1078 1088 1107 1140 1160 1241 1251 1256 1311 1345 1359 1391 1396 1416 1421 1429 1431 1443 1460 1918 2844 2894 2896 2902 2933 2949 2974 2990 2995 3022 3035", "structure_Å": "C1 0.00 0.00 1.19; N2 -0.14 0.13 2.51; C3 -1.03 -0.74 3.28; H4 -1.08 -1.71 2.77; H5 -2.05 -0.33 3.32; H6 -0.64 -0.86 4.30; C7 0.23 1.40 3.15; H8 1.19 1.71 2.72; H9 0.37 1.22 4.23; C10 -0.83 2.51 2.92; H11 -1.22 2.91 3.87; H12 -1.69 2.09 2.37; N13 -0.30 3.64 2.11; C14 -1.43 4.42 1.44; H15 -2.12 4.73 2.25; H16 -0.88 5.96 1.43; C17 0.56 4.46 2.99; H18 1.40 3.85 3.36; H19 0.97 5.31 2.43; H20 -0.03 4.84 3.84; Al(s) -1.64 1.16 -0.11; Al(s) 1.80 -1.30 -0.04; Co(s) 0.84 0.95 -0.15; Co(s) -0.66 -1.12 -0.13; Al(s) 0.22 3.29 0.13; Co(s) -0.81 5.64 -0.04; Co(s) -2.29 3.54 -0.10"}}, "run_times": ["a search for a fragment's poses with the learned potential PET-MAD (84 atoms): 1,014 s on 16 vCPUs (Intel Xeon).", "a search for a step's saddles with the learned potential PET-MAD (84 atoms): 435 s on 16 vCPUs (AMD EPYC).", "rev-vdW-DF2 search for a saddle and its ends in our DFT code, with the learned potential PET-MAD choosing the steps (84 atoms): 1,149 s on 16 vCPUs (Intel Xeon).", "rev-vdW-DF2 relaxation of a slab in our DFT code (64 atoms): 17 s on 16 vCPUs (AMD EPYC).", "rev-vdW-DF2 single point on a slab in our DFT code, with a search for lower electronic states, 3 runs (64 to 84 atoms): 11 to 857 s each on 16 vCPUs (AMD EPYC, Intel Xeon).", "r²SCAN+rVV10 single point on a slab in our DFT code, with a search for lower electronic states, 2 runs (64 to 84 atoms): 62 to 250 s each on 16 vCPUs (AMD EPYC, Intel Xeon).", "optB88-vdW single point on a slab in our DFT code, with a search for lower electronic states, 2 runs (64 to 84 atoms): 23 to 29 s each on 16 vCPUs (AMD EPYC).", "RPBE single point on a slab in our DFT code, with a search for lower electronic states, 2 runs (64 to 84 atoms): 15 to 19 s each on 16 vCPUs (AMD EPYC).", "searches for saddles and their ends with a learned potential, and not DFT (84 atoms): 30 s on one shared H100.", "rev-vdW-DF2 force constants of an adsorbate by finite differences in our DFT code, 4 runs (84 atoms): 324 to 778 s each on 16 vCPUs (AMD EPYC, Intel Xeon)."]}